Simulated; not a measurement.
{"formula": "WMoNi14", "space_group": "P4/mmm", "property": "relaxed structure and formation energy", "method": {"name": "r²SCAN", "program": "dft", "known_error": "On magnetic metals in our tests, it missed measured formation enthalpies by 0.08 eV per atom and volumes by 2% on average. Its competing phases and elements may have used any of our builds. Put on one zero, their energies agreed within 0.13 meV per atom in nine of ten, but about one magnetic run in fifty ended in another state."}, "notes": ["A learned potential took the relaxation's first steps, and DFT finished it. No distortion of lower symmetry was looked for, except any that an order of spins or orbitals brings, so the crystal may be unstable against one.", "The values with spin–orbit coupling rest on a further run, with no atom moved and the spins started along c. All the others leave it out.", "The hull is built from a list of measured and predicted phases of these elements, in the same method. Most of those were relaxed by a learned potential and then loosely by DFT, which in a few left the potential's cell as it was.", "In our tests the cohesive energies of 22 transition metals missed by 0.4 eV per atom on average, and a compound carries its elements' errors in proportion.", "The states at the Fermi level are averaged over about 0.1 eV.", "A label such as Ni1 counts that element's sites, in the structure's order.", "The formation energy is relative to bcc W, bcc Mo and ferromagnetic fcc Ni.", "Our list of phases has no other structure of this formula, so none was compared.", "r²SCAN can give a metal moments that are too large, or that the real one lacks, and can choose the wrong order."], "caution": "Some of these results are doubtful; see the notes after them.", "structure": {"cell": {"a": 5.039, "c": 6.96}, "sites": [["W", "1a", 0, 0, 0], ["Mo", "1c", 0.5, 0.5, 0], ["Ni", "1b", 0, 0, 0.5], ["Ni", "1d", 0.5, 0.5, 0.5], ["Ni", "2e", 0, 0.5, 0.5], ["Ni", "2f", 0, 0.5, 0], ["Ni", "8r", 0.2499, 0.2499, 0.2532]], "relaxed_in": "r²SCAN", "before_relaxation": {"source": "a calculated one from the Alexandria database", "space_group": "P4/mmm", "cell": {"a": 5.091, "c": 7.05}, "sites": [["W", "1a", 0, 0, 0], ["Mo", "1c", 0.5, 0.5, 0], ["Ni", "1b", 0, 0, 0.5], ["Ni", "1d", 0.5, 0.5, 0.5], ["Ni", "2e", 0, 0.5, 0.5], ["Ni", "2f", 0, 0.5, 0], ["Ni", "8r", 0.2499, 0.2499, 0.2522]]}}, "values": {"formation_energy_eV_per_atom": 0.01, "energy_above_hull_meV_per_atom": 43, "cohesive_energy_eV_per_atom": 4.91, "band_gap_eV": 0.0, "states_at_fermi_level_per_eV_per_atom": 0.85, "unenhanced_sommerfeld_coefficient_mJ_per_K2_per_mol_of_atoms": 2.0, "density_g_per_cm3": 10.35, "volume_Å3_per_atom": 11.04, "magnetic_order": "ferromagnetic", "kind_of_order_is_decided_in_this_method": false, "net_moment_μB_per_formula_unit": 3.19, "formation_energy_with_spin_orbit_eV_per_atom": 0.011, "band_gap_with_spin_orbit_eV": 0.0, "states_at_fermi_level_with_spin_orbit_per_eV_per_atom": 0.85, "dimensions_of_bonding": 3, "is_polar": false, "nearest_neighbours_Å": {"Ni–Ni": 2.47, "Mo–Ni": 2.51, "W–Ni": 2.51}, "neighbours": {"W": "12 Ni (8 at 2.51 and 4 at 2.52 Å) [cuboctahedron]", "Mo": "12 Ni (8 at 2.51 and 4 at 2.52 Å) [cuboctahedron]", "Ni1, Ni2 and Ni3": "12 Ni at 2.47 to 2.52 Å [cuboctahedron]", "Ni4": "8 Ni at 2.51 Å, 2 W at 2.52 Å and 2 Mo at 2.52 Å [cuboctahedron]", "Ni5": "10 Ni at 2.47 to 2.52 Å, 1 W at 2.51 Å and 1 Mo at 2.51 Å [cuboctahedron]"}, "shortest_distances_of_other_pairs_Å": {"W–Mo": 3.56}, "lowest_mixture_of_other_formulas": [{"formula": "Ni", "share_of_atoms": 0.438}, {"formula": "WNi4", "space_group": "I4/m", "share_of_atoms": 0.312, "formation_energy_eV_per_atom": -0.061, "structure_is_from": "the Materials Project"}, {"formula": "MoNi3", "space_group": "Pmmn", "share_of_atoms": 0.25, "formation_energy_eV_per_atom": -0.054, "structure_is_from": "the Materials Project"}], "energy_above_that_mixture_meV_per_atom": 43}, "notes_on_the_results": {"notes": ["The magnetic order is undecided, since the lowest states are too close to rank with confidence."]}, "run_times": {"relaxation_and_ground_state": ["The learned potential PET-OMat, first guess at the structure, which DFT may not use (16 atoms): 7 s on 4 vCPUs (AMD EPYC).", "r²SCAN single point, 9 runs (16 atoms): from 18 s (245 k-points, light settings) to 47 s (256 k-points, spin-polarised, light settings) on 4 vCPUs (Intel Xeon), summing to 5.4 min.", "r²SCAN single point, 13 runs (spin-polarised): from 17 s (16 atoms, 245 k-points, light settings) to 5.0 min (32 atoms, 600 k-points) on 16 vCPUs, summing to 18 min.", "r²SCAN relaxation, 3 runs (spin-polarised): from 13 s (16 atoms, 216 k-points, 5 steps) to 4.3 min (32 atoms, 120 k-points, 6 steps) on 16 vCPUs, summing to 7.3 min.", "r²SCAN single point (16 atoms, 245 k-points, spin-polarised, light settings): 1.9 min on 4 vCPUs (Intel Xeon).", "r²SCAN single point with band energies (16 atoms, 1,200 k-points, bands at 138 k-points, spin-polarised): 36 s on 16 vCPUs (AMD EPYC).", "r²SCAN single point with density of states (16 atoms, 108 k-points, 864-point k-mesh for the density of states, spin-polarised): 49 s on 16 vCPUs (Intel Xeon).", "r²SCAN+SOC single point with density of states (16 atoms, 108 k-points, 864-point k-mesh for the density of states): 90 s on 16 vCPUs (Intel Xeon).", "Together these used 7.9 vCPU-hours."]}}